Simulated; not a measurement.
{"formula": "BaSrMnS3", "space_group": "Pnma", "property": "magnetic ground state among collinear orders", "method": {"name": "r²SCAN+rVV10", "program": "dft", "known_error": "On insulators without a U in our tests, it told rightly whether a magnet has a net moment or is an antiferromagnet in 124 of 135, missed measured ordered moments by 0.4 μB on average, and gave an order to 9 of 22 that really have none. Its competing phases and elements may have used one too. Put on one zero, their energies agreed within 0.13 meV per atom in nine of ten, but about one magnetic run in fifty ended in another state."}, "notes": ["The moments are spins alone, and a site's is that within a sphere whose radius is about 0.4 of its atom's shortest bond.", "A label such as S2 counts that element's sites, in the structure's order.", "Without a U, the gap in r²SCAN+rVV10 of a compound with moments on an open d shell can be several times too narrow."], "caution": "Some of these results are doubtful; see the notes after them.", "values": {"magnetic_order": "antiferromagnetic", "kind_of_order_is_decided_in_this_method": true, "net_moment_μB_per_formula_unit": 0.0, "site_moments_μB": {"Mn": [4.03, -4.03], "S2": [0.05, -0.05], "S3": [0.05, -0.05]}, "list_of_orders": [{"order": "the ground state's order (spins opposed in all of the Mn–Mn pairs at 4.15 Å, half at 5.51 Å and none at 5.82 Å)", "energy_meV_per_magnetic_atom": -62}, {"order": "spins opposed in all of the Mn–Mn pairs at 4.15 Å, half at 5.51 Å and half at 5.82 Å", "energy_meV_per_magnetic_atom": -61}, {"order": "spins opposed in all of the Mn–Mn pairs at 4.15 Å, half at 5.51 Å and all at 5.82 Å", "energy_meV_per_magnetic_atom": -61}, {"order": "spins opposed in none of the Mn–Mn pairs at 4.15 Å, all at 5.51 Å and all at 5.82 Å", "energy_meV_per_magnetic_atom": -14.2}, {"order": "parallel spins", "energy_meV_per_magnetic_atom": 0}]}, "structure": {"cell": {"a": 8.631, "b": 4.132, "c": 17.022}, "sites": [["Ba", "4c", 0.2377, 0.25, 0.0423], ["Sr", "4c", 0.0787, 0.25, 0.782], ["Mn", "4c", 0.1274, 0.25, 0.3647], ["S", "4c", 0.0016, 0.25, 0.6025], ["S", "4c", 0.1826, 0.25, 0.228], ["S", "4c", 0.3791, 0.25, 0.4199]], "relaxed_in": "r²SCAN+rVV10", "starting_structure": "a calculated one from the Open Quantum Materials Database"}, "ground_state": {"method": "r²SCAN+rVV10", "program": "dft", "energy_above_hull_meV_per_atom": 12}, "notes_on_the_results": {"notes": ["By their coarse meshes of k-points, the list's energies can be several meV off.", "Spins are opposed in all of the Mn–Mn pairs at 4.13 Å and in half at 5.51 Å. The spins form (010) layers 2.1 Å apart, two up and two down.", "This is the lowest state found from ten collinear starts. The list's distances and energies, per Mn, are from rougher runs with fewer k-points, on the structure relaxed from parallel spins. With the two compared states relaxed and with the full k-points, this state lies 66 meV per Mn below parallel spins. The list leaves out further states, from −10.2 up."]}}